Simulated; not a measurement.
{"series": "Responses to fields and strains: Al0.67Sc0.33N with n Zn on cation sites and n Si on cation sites, in a cell of 48 formula units, stress-free", "what_changes": "the number n", "about": "These values are gathered from the members' own records, and the series may have further members that aren't given here. A pair of members is compared in the methods that have both. The methods disagree on it if two put it in opposite orders, each by more than any stated margin, and it's otherwise too close to tell if one is within that margin. Signs are counted likewise. A percentage is null where the mean size is within the margin. Agreement between methods doesn't show that they're right.", "quantities": [{"quantity": "the wurtzite phase's static permittivity along c", "methods_and_checks": ["DFT, for one domain at 0 K, from structures that the learned potential PET-MAD proposed. Each functional has its own relaxations. Against measurements, the static permittivity of stress-free cells in r²SCAN+rVV10 had errors of −35 to +15% (9 values) in AlN and its alloys."], "members": [{"member": "n = 0 (Al32Sc16N48)", "r²SCAN+rVV10": 12.93, "r²SCAN": 12.89, "PBEsol": 13.91, "LDA": 13.76, "HSE06": 12.78}, {"member": "n = 1 (Al30Sc16SiZnN48)", "r²SCAN+rVV10": 13.22, "r²SCAN": 13.16, "PBEsol": 14.22, "LDA": 14.08, "HSE06": 13.02}, {"member": "n = 2 (Al28Sc16Si2Zn2N48)", "r²SCAN+rVV10": 13.22, "r²SCAN": 13.18, "PBEsol": 14.25, "LDA": 14.1, "HSE06": 13.01}, {"member": "n = 4 (Al24Sc16Si4Zn4N48)", "r²SCAN+rVV10": 13.83, "r²SCAN": 13.75, "PBEsol": 14.97, "LDA": 14.9, "HSE06": 13.57}], "agreement": {"margin": 0.05, "all methods": {"on_each_member's_sign": {"agree": 4, "disagree": 0}, "on_each_pair's_order": {"agree": 5, "disagree": 0, "too_close_to_tell": 1}}, "r²SCAN against r²SCAN+rVV10": {"on_each_member's_sign": {"agree": 4, "disagree": 0}, "on_each_pair's_order": {"agree": 5, "disagree": 0, "too_close_to_tell": 1}, "mean_difference": -0.055, "mean_absolute_difference_as_percent_of_the_mean_size": 0.4, "mean_absolute_difference_in_changes_between_members_as_percent_of_their_mean_size": 5.2}, "PBEsol against r²SCAN+rVV10": {"on_each_member's_sign": {"agree": 4, "disagree": 0}, "on_each_pair's_order": {"agree": 5, "disagree": 0, "too_close_to_tell": 1}, "mean_difference": 1.04, "mean_absolute_difference_as_percent_of_the_mean_size": 7.8, "mean_absolute_difference_in_changes_between_members_as_percent_of_their_mean_size": 18.9}, "LDA against r²SCAN+rVV10": {"on_each_member's_sign": {"agree": 4, "disagree": 0}, "on_each_pair's_order": {"agree": 5, "disagree": 0, "too_close_to_tell": 1}, "mean_difference": 0.91, "mean_absolute_difference_as_percent_of_the_mean_size": 6.8, "mean_absolute_difference_in_changes_between_members_as_percent_of_their_mean_size": 27.4}, "HSE06 against r²SCAN+rVV10": {"on_each_member's_sign": {"agree": 4, "disagree": 0}, "on_each_pair's_order": {"agree": 5, "disagree": 0, "too_close_to_tell": 1}, "mean_difference": -0.205, "mean_absolute_difference_as_percent_of_the_mean_size": 1.5, "mean_absolute_difference_in_changes_between_members_as_percent_of_their_mean_size": 12.6}}}, {"quantity": "the wurtzite phase's e33, in C/m²", "methods_and_checks": ["DFT, for one domain at 0 K, from structures that the learned potential PET-MAD proposed. Each functional has its own relaxations. Against measurements, the constants e of stress-free cells in r²SCAN+rVV10 had errors of −13 to +24% (14 values) in AlN and its alloys."], "members": [{"member": "n = 0 (Al32Sc16N48)", "r²SCAN+rVV10": 2.52, "r²SCAN": 2.41, "PBEsol": 2.69, "LDA": 2.85, "HSE06": 2.53}, {"member": "n = 1 (Al30Sc16SiZnN48)", "r²SCAN+rVV10": 2.54, "r²SCAN": 2.42, "PBEsol": 2.69, "LDA": 2.87, "HSE06": 2.54}, {"member": "n = 2 (Al28Sc16Si2Zn2N48)", "r²SCAN+rVV10": 2.48, "r²SCAN": 2.37, "PBEsol": 2.64, "LDA": 2.82, "HSE06": 2.47}, {"member": "n = 4 (Al24Sc16Si4Zn4N48)", "r²SCAN+rVV10": 2.51, "r²SCAN": 2.37, "PBEsol": 2.69, "LDA": 2.91, "HSE06": 2.48}], "agreement": {"margin": 0.015, "all methods": {"on_each_member's_sign": {"agree": 4, "disagree": 0}, "on_each_pair's_order": {"agree": 2, "disagree": 2, "too_close_to_tell": 2}}, "r²SCAN against r²SCAN+rVV10": {"on_each_member's_sign": {"agree": 4, "disagree": 0}, "on_each_pair's_order": {"agree": 3, "disagree": 0, "too_close_to_tell": 3}, "mean_difference": -0.12, "mean_absolute_difference_as_percent_of_the_mean_size": 4.8, "mean_absolute_difference_in_changes_between_members_as_percent_of_their_mean_size": 52.6}, "PBEsol against r²SCAN+rVV10": {"on_each_member's_sign": {"agree": 4, "disagree": 0}, "on_each_pair's_order": {"agree": 3, "disagree": 0, "too_close_to_tell": 3}, "mean_difference": 0.165, "mean_absolute_difference_as_percent_of_the_mean_size": 6.6, "mean_absolute_difference_in_changes_between_members_as_percent_of_their_mean_size": 52.6}, "LDA against r²SCAN+rVV10": {"on_each_member's_sign": {"agree": 4, "disagree": 0}, "on_each_pair's_order": {"agree": 4, "disagree": 1, "too_close_to_tell": 1}, "mean_difference": 0.35, "mean_absolute_difference_as_percent_of_the_mean_size": 13.9, "mean_absolute_difference_in_changes_between_members_as_percent_of_their_mean_size": 115.8}, "HSE06 against r²SCAN+rVV10": {"on_each_member's_sign": {"agree": 4, "disagree": 0}, "on_each_pair's_order": {"agree": 3, "disagree": 0, "too_close_to_tell": 3}, "mean_difference": -0.0075, "mean_absolute_difference_as_percent_of_the_mean_size": 0.5, "mean_absolute_difference_in_changes_between_members_as_percent_of_their_mean_size": 68.4}}}, {"quantity": "the wurtzite phase's d33 with its plane clamped, in pm/V", "methods_and_checks": ["DFT, for one domain at 0 K, from structures that the learned potential PET-MAD proposed. Each functional has its own relaxations. Against measurements, the constants d of stress-free cells in r²SCAN+rVV10 had errors of −22 to +28% (9 values) in AlN and its alloys."], "members": [{"member": "n = 0 (Al32Sc16N48)", "r²SCAN+rVV10": 12.06, "r²SCAN": 11.32, "PBEsol": 14.52, "LDA": 15.29, "HSE06": 12.17}, {"member": "n = 1 (Al30Sc16SiZnN48)", "r²SCAN+rVV10": 12.08, "r²SCAN": 11.32, "PBEsol": 14.4, "LDA": 15.17, "HSE06": 12.13}, {"member": "n = 2 (Al28Sc16Si2Zn2N48)", "r²SCAN+rVV10": 11.88, "r²SCAN": 11.09, "PBEsol": 14.17, "LDA": 15.0, "HSE06": 11.83}, {"member": "n = 4 (Al24Sc16Si4Zn4N48)", "r²SCAN+rVV10": 12.11, "r²SCAN": 11.15, "PBEsol": 14.59, "LDA": 15.75, "HSE06": 11.97}], "agreement": {"margin": 0.05, "all methods": {"on_each_member's_sign": {"agree": 4, "disagree": 0}, "on_each_pair's_order": {"agree": 3, "disagree": 2, "too_close_to_tell": 1}}, "r²SCAN against r²SCAN+rVV10": {"on_each_member's_sign": {"agree": 4, "disagree": 0}, "on_each_pair's_order": {"agree": 3, "disagree": 0, "too_close_to_tell": 3}, "mean_difference": -0.812, "mean_absolute_difference_as_percent_of_the_mean_size": 6.8, "mean_absolute_difference_in_changes_between_members_as_percent_of_their_mean_size": 97.2}, "PBEsol against r²SCAN+rVV10": {"on_each_member's_sign": {"agree": 4, "disagree": 0}, "on_each_pair's_order": {"agree": 3, "disagree": 0, "too_close_to_tell": 3}, "mean_difference": 2.39, "mean_absolute_difference_as_percent_of_the_mean_size": 19.8, "mean_absolute_difference_in_changes_between_members_as_percent_of_their_mean_size": 100.0}, "LDA against r²SCAN+rVV10": {"on_each_member's_sign": {"agree": 4, "disagree": 0}, "on_each_pair's_order": {"agree": 3, "disagree": 0, "too_close_to_tell": 3}, "mean_difference": 3.27, "mean_absolute_difference_as_percent_of_the_mean_size": 27.2, "mean_absolute_difference_in_changes_between_members_as_percent_of_their_mean_size": 247.9}, "HSE06 against r²SCAN+rVV10": {"on_each_member's_sign": {"agree": 4, "disagree": 0}, "on_each_pair's_order": {"agree": 3, "disagree": 0, "too_close_to_tell": 3}, "mean_difference": -0.0075, "mean_absolute_difference_as_percent_of_the_mean_size": 0.7, "mean_absolute_difference_in_changes_between_members_as_percent_of_their_mean_size": 119.7}}}, {"quantity": "the wurtzite phase's thickness coupling kt², in %", "methods_and_checks": ["DFT, for one domain at 0 K, from structures that the learned potential PET-MAD proposed. Each functional has its own relaxations. Against measurements, the coupling of stress-free cells in r²SCAN+rVV10 had errors of −4 to +94% (7 values) in AlN and its alloys."], "members": [{"member": "n = 0 (Al32Sc16N48)", "r²SCAN+rVV10": 21.0, "r²SCAN": 19.3, "PBEsol": 24.0, "LDA": 26.4, "HSE06": 21.4}, {"member": "n = 1 (Al30Sc16SiZnN48)", "r²SCAN+rVV10": 20.8, "r²SCAN": 19.1, "PBEsol": 23.6, "LDA": 25.9, "HSE06": 21.1}, {"member": "n = 2 (Al28Sc16Si2Zn2N48)", "r²SCAN+rVV10": 20.1, "r²SCAN": 18.4, "PBEsol": 22.9, "LDA": 25.3, "HSE06": 20.2}, {"member": "n = 4 (Al24Sc16Si4Zn4N48)", "r²SCAN+rVV10": 19.9, "r²SCAN": 17.8, "PBEsol": 22.9, "LDA": 25.8, "HSE06": 19.8}], "agreement": {"margin": 0.15, "all methods": {"on_each_member's_sign": {"agree": 4, "disagree": 0}, "on_each_pair's_order": {"agree": 4, "disagree": 1, "too_close_to_tell": 1}}, "r²SCAN against r²SCAN+rVV10": {"on_each_member's_sign": {"agree": 4, "disagree": 0}, "on_each_pair's_order": {"agree": 6, "disagree": 0}, "mean_difference": -1.8, "mean_absolute_difference_as_percent_of_the_mean_size": 8.8, "mean_absolute_difference_in_changes_between_members_as_percent_of_their_mean_size": 30.0}, "PBEsol against r²SCAN+rVV10": {"on_each_member's_sign": {"agree": 4, "disagree": 0}, "on_each_pair's_order": {"agree": 5, "disagree": 0, "too_close_to_tell": 1}, "mean_difference": 2.9, "mean_absolute_difference_as_percent_of_the_mean_size": 14.2, "mean_absolute_difference_in_changes_between_members_as_percent_of_their_mean_size": 20.0}, "LDA against r²SCAN+rVV10": {"on_each_member's_sign": {"agree": 4, "disagree": 0}, "on_each_pair's_order": {"agree": 4, "disagree": 1, "too_close_to_tell": 1}, "mean_difference": 5.4, "mean_absolute_difference_as_percent_of_the_mean_size": 26.4, "mean_absolute_difference_in_changes_between_members_as_percent_of_their_mean_size": 65.0}, "HSE06 against r²SCAN+rVV10": {"on_each_member's_sign": {"agree": 4, "disagree": 0}, "on_each_pair's_order": {"agree": 6, "disagree": 0}, "mean_difference": 0.175, "mean_absolute_difference_as_percent_of_the_mean_size": 1.1, "mean_absolute_difference_in_changes_between_members_as_percent_of_their_mean_size": 42.5}}}, {"quantity": "the wurtzite phase's C33, in GPa", "methods_and_checks": ["DFT, for one domain at 0 K, from structures that the learned potential PET-MAD proposed. Each functional has its own relaxations. Against measurements, the stiffness of stress-free cells in r²SCAN+rVV10 had errors of −16 to +14% (19 values) in AlN and its alloys."], "members": [{"member": "n = 0 (Al32Sc16N48)", "r²SCAN+rVV10": 209.0, "r²SCAN": 213.0, "PBEsol": 185.0, "LDA": 187.0, "HSE06": 208.0}, {"member": "n = 1 (Al30Sc16SiZnN48)", "r²SCAN+rVV10": 210.0, "r²SCAN": 214.0, "PBEsol": 187.0, "LDA": 189.0, "HSE06": 209.0}, {"member": "n = 2 (Al28Sc16Si2Zn2N48)", "r²SCAN+rVV10": 209.0, "r²SCAN": 213.0, "PBEsol": 186.0, "LDA": 188.0, "HSE06": 209.0}, {"member": "n = 4 (Al24Sc16Si4Zn4N48)", "r²SCAN+rVV10": 207.0, "r²SCAN": 212.0, "PBEsol": 185.0, "LDA": 185.0, "HSE06": 207.0}], "agreement": {"margin": 1.5, "all methods": {"on_each_member's_sign": {"agree": 4, "disagree": 0}, "on_each_pair's_order": {"agree": 1, "disagree": 0, "too_close_to_tell": 5}}, "r²SCAN against r²SCAN+rVV10": {"on_each_member's_sign": {"agree": 4, "disagree": 0}, "on_each_pair's_order": {"agree": 1, "disagree": 0, "too_close_to_tell": 5}, "mean_difference": 4.25, "mean_absolute_difference_as_percent_of_the_mean_size": 2.0, "mean_absolute_difference_in_changes_between_members_as_percent_of_their_mean_size": null}, "PBEsol against r²SCAN+rVV10": {"on_each_member's_sign": {"agree": 4, "disagree": 0}, "on_each_pair's_order": {"agree": 1, "disagree": 0, "too_close_to_tell": 5}, "mean_difference": -23.0, "mean_absolute_difference_as_percent_of_the_mean_size": 11.0, "mean_absolute_difference_in_changes_between_members_as_percent_of_their_mean_size": null}, "LDA against r²SCAN+rVV10": {"on_each_member's_sign": {"agree": 4, "disagree": 0}, "on_each_pair's_order": {"agree": 3, "disagree": 0, "too_close_to_tell": 3}, "mean_difference": -21.5, "mean_absolute_difference_as_percent_of_the_mean_size": 10.3, "mean_absolute_difference_in_changes_between_members_as_percent_of_their_mean_size": null}, "HSE06 against r²SCAN+rVV10": {"on_each_member's_sign": {"agree": 4, "disagree": 0}, "on_each_pair's_order": {"agree": 2, "disagree": 0, "too_close_to_tell": 4}, "mean_difference": -0.5, "mean_absolute_difference_as_percent_of_the_mean_size": 0.2, "mean_absolute_difference_in_changes_between_members_as_percent_of_their_mean_size": null}}}]}